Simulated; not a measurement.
{"formula": "SrIn4", "space_group": "C2/m", "property": "Bader charges", "method": {"name": "r²SCAN, with Bader's analysis of the density", "program": "our DFT code", "known_error": "In our tests on over 100 crystals, our DFT code's and VASP's mean charges of an element differed by 0.01 e in the median, and by about 0.3 e at most, in perchlorates, where our DFT code's match a calculation with all the electrons."}, "notes": ["Sites are numbered by element in the order of the structure's list, and are given only where an element's atoms differ by 0.05 e or more.", "A Bader charge is not an oxidation state: in a salt it's usually smaller, and in an alloy it also counts how the atoms share the space.", "Our own script averages the atoms' charges, and gives any maximum of the density on a bond between two like atoms of a non-metal or metalloid to those atoms.", "Electrons between the atoms, as in an electride, count as an atom's unless the density has a maximum there."], "structure": {"cell": {"a": 12.35, "b": 5.133, "c": 9.957, "beta": 115.39}, "sites": [["Sr", "4i", 0.1597, 0, 0.2144], ["In", "4i", 0.1478, 0, 0.562], ["In", "4i", 0.1648, 0, 0.8658], ["In", "4i", 0.4272, 0, 0.5917], ["In", "4i", 0.4307, 0, 0.0853]], "relaxed_in": "r²SCAN", "starting_structure": "a calculated one from the Materials Project"}, "values": {"mean_charges_e": {"Sr": 1.37, "In": -0.34}, "charges_of_unlike_sites_e": {"In1": -0.31, "In2": -0.33, "In3": -0.26, "In4": -0.47}, "mean_basin_volumes_Å3": {"Sr": 21.4, "In": 30.3}}, "ground_state": {"method": "r²SCAN", "program": "our DFT code", "energy_above_hull_meV_per_atom": 0, "magnetic_order": "none"}, "run_times": {"this_property": ["Our DFT code, r²SCAN single point with Bader charges (10 atoms, 375 k-points): 14 s on 16 vCPUs (AMD EPYC)."]}}